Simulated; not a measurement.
{"formula": "Hf4TiC5", "space_group": "I4/m", "property": "optical response and colour of a metal", "method": {"name": "r²SCAN", "program": "dft", "known_error": "In our tests on 21 metals, its reflectance near 633 nm missed the measured one by 4 percentage points in the median, but by 19 to 28 in copper, TiN and AuAl₂, and in an earlier test by 38 in VN."}, "notes": ["The spectrum is that of independent particles, without local fields or spin–orbit coupling. The free electrons' damping isn't calculated, but taken as 0.1 eV. The transitions between bands are smeared by 0.1 eV, and their lifetimes, which would smooth peaks and dips, are left out.", "A reflectance is a flat surface's at normal incidence, and the colour is that of its mirror reflection in daylight. They and ε are means over polarisations. The film is free-standing and has that mean ε, and the sunlight is AM1.5G. The sphere is far smaller than the wavelength, and a value for a range is a mean over photon energy.", "The lowest plasmon is taken as the first energy at which ε₁ rises through zero with an ε₂ under 2, or under 5 if that zero is sharp. The strongest peak of energy loss can lie far higher. Over 8 eV ε₁ often grazes zero, so the plasmon can be many eV wide, and another zero could have counted. Its energy hasn't been tested against measurement."], "structure": {"cell": {"a": 7.248, "c": 4.592}, "sites": [["Hf", "8h", 0.2013, 0.3999, 0], ["Ti", "2a", 0, 0, 0], ["C", "2b", 0, 0, 0.5], ["C", "8h", 0.0987, 0.7049, 0]], "relaxed_in": "r²SCAN", "starting_structure": "a calculated one from the Alexandria database"}, "values": {"unscreened_plasma_energy_of_free_electrons_eV": 3.63, "polarisation_of_plasmon_and_onset": "none, as they are those of the mean ε", "lowest_plasmon_eV": 16.31, "interband_onset_eV": null, "reflectance_percent": {"450 nm": 40, "550 nm": 43, "633 nm": 45, "650 nm": 46}, "permittivity_at_633_nm": {"ε1": 4.0, "ε2": 15}, "interband_ε2": {"0.5 eV": 27, "0.75 eV": 32, "1 eV": 26, "1.25 eV": 20, "1.5 eV": 17, "2 eV": 15, "3 eV": 12, "5 eV": 8.4}, "colour_CIELAB": {"L*": 72, "a*": 1, "b*": 3, "C*": 3}, "sunlight_absorbed_by_an_opaque_piece_percent": 51, "daylight_through_a_10_nm_film_percent": 32, "width_of_hyperbolic_range_eV": 0.0, "absorption_of_a_small_sphere_in_water_um2_per_um3": {"400 to 700 nm": 15, "700 to 1350 nm": 6.7}, "mean_interband_ε2_from_800_to_2500_nm": 25}, "ground_state": {"method": "r²SCAN", "program": "dft", "energy_above_hull_meV_per_atom": 34, "magnetic_order": "none"}, "notes_on_the_results": {"notes": ["The mean ε₁ first rises through zero at 0.69 eV, but with an ε₂ of 36 that is too damped to count as a plasmon. The lowest zero that is sharp, or has little loss, is the plasmon at 16.31 eV.", "Up to 8 eV, the mean ε₂ of the transitions between bands has a local peak of 32 at 0.7 eV. It is already over 1 at 0.3 eV, the lowest energy that is looked at, so no onset is given. A clear window, in which it stays under 1 just above the plasmon, is looked for only where the plasmon lies under 5 eV.", "The absorption of a small sphere of it in water has no strong, clear peak between 0.5 and 5 eV, but rises to 46 μm² per μm³ by 5 eV. The sphere's plasmon needs ε₁ near −3.5 and a small ε₂.", "From 7.65 eV to 8 eV, the highest that is looked at, ε₁ is negative for one polarisation and positive for another, and that is the widest of several such stretches. But to count as hyperbolic it has to be larger in size than ε₂ in both, and no such range is 0.05 eV wide. Within that stretch it comes nearest at 7.80 eV, where ε is −0.27 + 6.7i across c and 0.81 + 5.9i along c."]}, "run_times": {"this_property": ["r²SCAN single point with independent-particle optics (10 atoms, 500 k-points, 65 empty bands): 33 min on 4 vCPUs (Intel Xeon)."]}}